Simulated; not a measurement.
{"formula": "Pb2(CO3)(S2O3)", "space_group": "Pnma", "property": "spin–orbit splittings at the band edges", "method": {"name": "r²SCAN with spin–orbit coupling", "program": "dft", "known_error": "In our tests on 11 semiconductors with no atom heavier than tellurium, r²SCAN's split-off energies were typically 5% under the measured ones (in Carrier and Wei, arXiv:cond-mat/0403409), while its gaps are usually too narrow, and its spin splittings have had only one test against measurement (Sakano et al., arXiv:1205.3005)."}, "notes": ["The bands, and so the gap, were made self-consistent with spin–orbit coupling, with no atom moved.", "The crystal has an inversion, which with time reversal keeps every level twofold, so no band's spins are split.", "Coordinates of k are in the reciprocal axes of the conventional cell.", "The remaining notes are on the crystal's structure and ground state.", "The gap in r²SCAN is typically 20 to 30% too narrow, by our tests.", "With spin–orbit coupling a gap in r²SCAN is usually too narrow, so it needn't be nearer the real one than the gap without."], "caution": "The crystal's structure or ground state is in some doubt; see the notes after the results.", "structure": {"cell": {"a": 16.372, "b": 8.775, "c": 4.606}, "sites": [["Pb", "8d", 0.1361, 0.0133, 0.0874], ["C", "4c", 0.2121, 0.25, 0.6208], ["S", "4c", 0.0032, 0.25, 0.5751], ["S", "4c", 0.3862, 0.25, 0.0735], ["O", "4c", 0.0612, 0.25, 0.3283], ["O", "4c", 0.1861, 0.25, 0.8863], ["O", "8d", 0.014, 0.1105, 0.7494], ["O", "8d", 0.2248, 0.1213, 0.4962]], "relaxed_in": "r²SCAN", "starting_structure": "a measured one from the Crystallography Open Database"}, "values": {"r²SCAN_gap_without_the_coupling_eV": 3.17, "r²SCAN_gap_with_the_coupling_eV": 2.71, "valence_top_at": "Γ", "conduction_bottom_at": "near k = (0, 0, 0.49)", "valence_spin_splitting_meV": 0, "valence_spin_splitting_coefficient_α_eV_Å": 0, "conduction_spin_splitting_meV": 0, "conduction_spin_splitting_coefficient_α_eV_Å": 0}, "ground_state": {"method": "r²SCAN", "program": "dft", "energy_above_hull_meV_per_atom": 33, "magnetic_order": "none"}, "notes_on_the_results": {"notes": ["Without the coupling, neither edge is a threefold level that lies clear of the other bands, so no split-off energy is given.", "The remaining notes are on the crystal's structure and ground state.", "The ground state's band edges weren't searched for again with spin–orbit coupling, so its gap with that may be too wide."]}, "run_times": {"this_property": ["r²SCAN+SOC single point with band energies (44 atoms, 16 k-points, with a search for the band edges over many further k-points): 56 s on 16 vCPUs (AMD EPYC)."]}}